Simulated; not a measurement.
{"fragment": "Cu(CH3CH(CH2)CH3)", "formula": "CuC4H9", "abbreviations": {"CH3CH(CH2)CH3": "isobutyl, C4H9"}, "face": "θ-CuAl₂(101)", "about": "Part of a network of reactions for the thermal atomic layer deposition of CuAl2 on itself. The slab was cut from the crystal at rev-vdW-DF2's lattice (a = 6.044, c = 4.870 Å), and is 6.3 Å thick, with its lowest 42% of atoms held and Al and Cu outermost. In rev-vdW-DF2 its surface energy is 20% above that of the lowest face that was tried, (001), at chemical potentials midway between those of the film's equilibria with its two neighbouring solids. In rev-vdW-DF2's tests of this slab with Cl, CO and an adatom, a finer k-mesh than the energies' moved an energy of adsorption by up to 0.03 eV (2.5%), a wider cell (where the site was the same) by 0.01 eV (1.1%), and more held layers by 0.11 eV (10.4%), where the percentages are of those energies' mean size. By rev-vdW-DF2's static energies this ending would take up more Al even at the film's Al-poor limit, so a lone fragment here binds to a face that would probably be partly covered. The film is taken to be this form of the crystal, though it may grow in another, or be amorphous.", "method": "Plane-wave PAW DFT. rev-vdW-DF2 made the structures and vibrations, from starts that learned potentials proposed, and r²SCAN+rVV10, optB88-vdW and RPBE are single points on those structures. optB88-vdW is close kin to rev-vdW-DF2, so their agreement shows little, and RPBE has no dispersion, so it binds large fragments too weakly. A star marks what is adsorbed. Each fragment is alone in its cell on a clean face, where a film that grows is crowded and rough. Energies are electronic, with no zero-point energy unless they say so. The slab is Al48Cu24, with its lowest 30 atoms held, in a cell of 1.41 nm² by 25 Å, with a dipole correction. Its k-mesh is 2×2 shifted for structures and 3×3 shifted for energies, which are extrapolated from a Gaussian smearing of 0.2 eV. Each energy had a search for lower electronic states. rev-vdW-DF2's also tested for a magnet, and the other methods have spin only where it found one. Free molecules and solids were relaxed in rev-vdW-DF2 too, in cells and meshes of their own, and each method has one cutoff for them and the slab. Atoms count as bonded within 1.22 times the sum of their covalent radii plus 0.1 Å, and hollows of different stacking aren't told apart. Wavenumbers are with the slab held still, so by the reduced mass the stretch of a bond to one of its atoms is too low, by up to about half where that atom is much the lighter.", "search": "The learned potential PET-MAD relaxed 112 starts, which were made by docking it at random sites. It then tried 96 changes to the lowest. Another learned potential relaxed 144 more starts. DFT relaxed 6 of the proposed structures.", "known_errors": ["Against 9 binding energies of H, O and small molecules on Ru, Rh and Ir, derived from measurements, the mean absolute error was 0.33 eV (29% of the mean size) in rev-vdW-DF2, 0.49 (43%) in r²SCAN+rVV10, 0.33 (29%) in optB88-vdW and 0.29 (25%) in RPBE. In rev-vdW-DF2, all of them were too strong. RPBE's error is mostly that of NH₃ and two alkanes, which it binds too weakly or not at all. In rev-vdW-DF2, 7 differences between them of over 0.2 eV (0.61 on average) were 25% off, and 100% had the right sign. So rev-vdW-DF2 missed our pass mark (0.2 eV and 25%, with differences under 50% off and 85% right in sign). Trends between faces are barely tested. No measured case had a halogen, a precursor or a large ligand, or was on Mo or a compound.", "In all 26 whole reactions that were checked against tabulated enthalpies (of metal halides, carbonyls and RuO₄), all four methods put the way from the gaseous precursor to the film too far uphill, by a mean 1.6 to 1.9 eV a molecule (47% to 57% of the mean size). Their spread doesn't show this error, and how it's shared among the steps is unknown.", "A random 75 early fragments were searched again, about three times as hard and from another seed. In rev-vdW-DF2 that found a state over 0.1 eV lower (3% of a mean formation energy) in 6 of them, by at most 0.8 eV. The larger ones among them had had about 50 to 65 starts on PET-MAD, where later ones have 112."], "first_starts_that_became_something_else_on_PET-MAD": {"Cu* + CH3CH(CH2)CH3*": 22}, "formation_energy_eV": {"reaction": "Cu(solid) + 4 CH4(g) → Cu(CH3CH(CH2)CH3)* + 3.5 H2(g)", "rev-vdW-DF2": 2.28, "r²SCAN+rVV10": 2.4, "optB88-vdW": 2.25, "RPBE": 3.38, "range": "1.13 eV, 44% of their mean size (0.15 eV without RPBE)", "signs": "agree"}, "in_rev-vdW-DF2": {"bonded": "Cu to 5 Al and 1 Cu; C to 1 Al", "bonds_to_the_slab_Å": {"Cu1–Al(s)": [2.38, 2.53, 2.57, 2.64, 2.69], "Cu1–Cu(s)": [2.54], "C2–Al(s)": [2.06]}, "own_bonds_Å": {"C2–C5": 1.54, "C5–C7": 1.53, "C5–C11": 1.53}, "bader_charge_e": -1.45, "bader_charges_e": {"Cu1": -0.79, "C2": -0.65, "C5": 0.08, "C7": 0.02, "C11": 0.01}, "work_function_eV": {"clean": 4.6, "with_it": 4.29}, "d_band_centre_of_the_bonded_atoms_when_clean_eV": -3.3, "largest_move_of_a_slab_atom_Å": 0.2, "poses_and_their_eV_above_it_on_the_structures_mesh": [["Cu to 5 Al and 1 Cu; C to 1 Al", 0.0], ["Cu to 5 Al and 1 Cu; C to 1 Al", 0.03], ["Cu to 5 Al and 1 Cu; C to 1 Al", 0.09]], "structure_Å": "Cu1 0.00 0.00 0.28; C2 -1.29 -1.19 1.90; H3 -0.43 -0.49 2.08; H4 -2.13 -0.65 2.39; C5 -0.96 -2.50 2.63; H6 -0.27 -3.09 2.00; C7 -0.25 -2.23 3.97; H8 0.68 -1.67 3.81; H9 -0.90 -1.64 4.64; H10 0.00 -3.17 4.48; C11 -2.22 -3.34 2.84; H12 -1.99 -4.30 3.33; H13 -2.72 -3.58 1.89; H14 -2.95 -2.80 3.47; Al(s) 0.42 0.43 -2.02; Al(s) -1.65 1.85 -0.62; Al(s) 1.46 -2.02 -0.72; Cu(s) 2.46 0.28 -0.25; Al(s) 1.05 2.33 0.05; Al(s) -2.05 -1.45 0.00"}, "run_times": ["a search for a fragment's poses with the learned potential PET-MAD (86 atoms): 1,155 s on 16 vCPUs (Intel Xeon).", "relaxations with a learned potential, and not DFT (86 atoms): 18 s on one shared H100.", "rev-vdW-DF2 relaxation of a slab, 7 runs (72 to 86 atoms): 53 to 605 s each on 16 vCPUs (AMD EPYC, Intel Xeon).", "rev-vdW-DF2 single point on a slab, with a search for lower electronic states, 3 runs (72 to 86 atoms): 18 to 532 s each on 16 vCPUs (AMD EPYC, Intel Xeon).", "r²SCAN+rVV10 single point on a slab, with a search for lower electronic states, 2 runs (72 to 86 atoms): 157 to 322 s each on 16 vCPUs (AMD EPYC, Intel Xeon).", "optB88-vdW single point on a slab, with a search for lower electronic states, 2 runs (72 to 86 atoms): 32 to 72 s each on 16 vCPUs (AMD EPYC, Intel Xeon).", "RPBE single point on a slab, with a search for lower electronic states, 2 runs (72 to 86 atoms): 27 to 81 s each on 16 vCPUs (AMD EPYC, Intel Xeon).", "rev-vdW-DF2 force constants of an adsorbate by finite differences in the DFT code, 3 runs (86 atoms): 387 to 1,131 s each on 16 vCPUs (AMD EPYC, Intel Xeon)."]}